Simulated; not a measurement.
{"title": "The residual resistivity of Al (fcc) with Ag on sites of Al, 12.0 for each 100 of all its sites", "composition, at.%": {"Al": 88.0, "Ag": 12.0}, "the perfect crystal": "Al (fcc), Fm-3m (225)", "series": ["The residual resistivity of Al (fcc) with Ag on sites of Al", "The residual resistivity of Al (fcc) with defects, about 12 for each 100 of all the crystal's sites", "The residual resistivity of metals with Ag on sites of the host, about 12 for each 100 of all the crystal's sites"], "method": "The Kubo–Greenwood formula, summed by our own script on the levels and velocities of plane-wave PAW DFT in VASP 6.6.1, in r²SCAN, PBEsol and LDA, all on structures that PBEsol relaxed at 400 eV on 2×2×2 k-points. Each method has one self-consistent run on each cell, on 8 other inequivalent k-points, at 400 eV, with a Gaussian smearing of 0.1 eV and the PBE PAW datasets Al and Ag. The runs have no spin, and no moments were tried. A periodic cell conducts perfectly by itself, so each one's conductivity, as a mean over directions, was summed with an added scattering rate η of 0.1 to 0.5 eV (a Lorentzian's half width), and fitted to 1/(ρ + aη) + cη. The result is the cells' mean ρ, and the extrapolation is our own. The atoms are at rest, so it leaves out phonons, as well as grain boundaries, surfaces, spin–orbit coupling and localisation beyond the cell.", "structures found by": "Three supercells of different shapes each had 208 Al sites. In each, 25 random Al atoms were replaced by Ag. Each cell was shaken and relaxed on the learned potential PET-MAD, and PBEsol then relaxed its atoms and its cell. The disorder is frozen in, and wasn't annealed. We didn't calculate whether the crystal would hold so much, or would hold it in this form, so a real film may instead have other defects, clusters or a second phase.", "our tests": "We compared about 680 of our results with about 3 defects for each 100 sites, in PBEsol, with the dilute limit by another method and program, which they needn't match exactly. In hosts with ample carriers, about 530 defects with no spin gave a median of 0.99 times that limit, with four fifths between 0.78 and 1.22 times, and all between 0.3 and 2.5. Another 70 weak scatterers, whose limit is under 5 µΩ·cm, gave 0.8 to 2.3 times, and 34 that were run with spin 0.2 to 1.9. In semimetals and other hosts with few carriers, 46 gave 0.1 to 3.3 times. That leaves out the cases that we call unresolved and ten whose guests lay in another place, and no larger amount was compared. The functionals share these errors, so their spread is no bound on them.", "lab check": "This method narrowly passed its lab check on crystals. r²SCAN (or PBEsol, for three with moments) was off by a factor of 1.32 on average, where our limit for passing is 1.35, against the measured residual resistivities of 21 crystals with 2 to 26% of vacancies or solutes. It gave 0.6 to 1.3 times the measured value, but 3.5 times for one nitride whose perfect crystal is unstable. It put in the right order all ten pairs that differ only in amount, and whose measured values differ by over 20%. None had interstitials or exchanged atoms, and none was of NiAl, TiN, Ru, Mo, Rh or Ir.", "results": {"r²SCAN": {"the residual resistivity, in µΩ·cm": 10.9, "the same from each cell alone, µΩ·cm": [11.3, 10.7, 10.5], "the same from η of 0.2 to 0.6 eV, µΩ·cm": 11.3, "the same for the perfect crystal, which should give zero, µΩ·cm": 0.0, "states at the Fermi level, per eV and atom": 0.36, "the perfect crystal's states there": 0.41}, "PBEsol": {"the residual resistivity, in µΩ·cm": 9.9, "the same from each cell alone, µΩ·cm": [10.4, 9.7, 9.7], "the same from η of 0.2 to 0.6 eV, µΩ·cm": 10.5, "the same for the perfect crystal, which should give zero, µΩ·cm": 0.1, "states at the Fermi level, per eV and atom": 0.38, "the perfect crystal's states there": 0.43}, "LDA": {"the residual resistivity, in µΩ·cm": 9.6, "the same from each cell alone, µΩ·cm": [10.0, 9.4, 9.4], "the same from η of 0.2 to 0.6 eV, µΩ·cm": 10.2, "the same for the perfect crystal, which should give zero, µΩ·cm": 0.1, "states at the Fermi level, per eV and atom": 0.38, "the perfect crystal's states there": 0.42}}, "the methods' range, as % of their mean": 13, "the resistivity over the number of defects for each 100 of all the sites, µΩ·cm": {"r²SCAN": 0.91, "PBEsol": 0.82, "LDA": 0.8}, "each element's rough share of the states at the Fermi level within the atoms' spheres, in r²SCAN, %": {"Al": 73, "Ag": 27}, "the relaxed cells, in PBEsol": {"density, g/cm³": 3.75, "the perfect crystal's density, g/cm³": 2.76, "swelling over the perfect crystal with as many sites, % by volume (unsure by 0.5 points or more)": 0.3, "the largest principal strain of any cell against the perfect crystal, at equal volumes, % (unsure by up to 2 points)": 1.3, "rms move of the atoms from their sites, Å": 0.02, "shortest and typical distance from an atom of the first element to the nearest of the second, Å": {"Ag–Ag": [2.86, 2.92], "Ag–Al": [2.77, 2.81], "Al–Al": [2.79, 2.82]}}, "the first cell": {"vectors, Å": [[4.109, -10.137, 10.053], [3.976, -8.07, -11.97], [14.047, 6.017, 0.068]], "atoms, Å": [["Al", 18.03, -4.08, -9.9], ["Al", 18.06, -6.1, -7.89], ["Al", 18.08, -8.11, -5.88], ["Al", 16.1, -12.15, -3.9], ["Al", 18.1, -10.14, -3.87], ["Al", 20.1, -8.14, -3.87], ["Al", 18.08, -12.17, -1.86], ["Al", 12.03, -6.1, -9.94], ["Al", 14.0, -4.05, -9.91], ["Al", 16.02, -2.06, -9.9], ["Al", 10.03, -10.11, -7.92], ["Al", 12.03, -8.11, -7.92], ["Al", 14.04, -6.08, -7.92], ["Al", 16.05, -4.08, -7.89], ["Al", 10.06, -12.14, -5.93], ["Al", 12.05, -10.13, -5.92], ["Al", 14.05, -8.1, -5.9], ["Al", 16.04, -6.11, -5.91], ["Al", 18.07, -4.09, -5.9], ["Al", 10.07, -14.17, -3.92], ["Al", 12.08, -12.16, -3.9], ["Al", 14.08, -10.15, -3.9], ["Al", 16.08, -8.11, -3.91], ["Al", 18.09, -6.1, -3.89], ["Al", 10.1, -16.18, -1.9], ["Al", 12.09, -14.19, -1.89], ["Al", 14.1, -12.18, -1.89], ["Al", 16.09, -10.13, -1.9], ["Al", 18.1, -8.13, -1.88], ["Al", 18.13, -10.15, 0.12], ["Al", 20.11, -8.12, 0.13], ["Al", 5.99, -8.09, -9.98], ["Al", 10.03, -4.06, -9.95], ["Al", 8.01, -8.1, -7.94], ["Al", 10.03, -6.08, -7.94], ["Al", 14.01, -2.05, -7.93], ["Al", 16.03, -0.04, -7.91], ["Al", 8.02, -10.13, -5.95], ["Al", 10.04, -8.1, -5.94], ["Al", 12.03, -6.09, -5.91], ["Al", 14.04, -4.08, -5.91], ["Al", 16.04, -2.06, -5.91], ["Al", 8.06, -12.14, -3.92], ["Al", 10.05, -10.12, -3.94], ["Al", 12.06, -8.11, -3.9], ["Al", 14.06, -6.09, -3.91], ["Al", 16.07, -4.09, -3.91], ["Al", 8.07, -14.17, -1.93], ["Al", 10.1, -12.15, -1.92], ["Al", 12.09, -10.14, -1.9], ["Al", 14.08, -8.13, -1.9], ["Al", 18.09, -4.09, -1.9], ["Al", 8.09, -16.2, 0.09], ["Al", 12.1, -12.16, 0.1], ["Al", 14.1, -10.14, 0.09], ["Al", 16.09, -8.13, 0.13], ["Al", 18.12, -6.13, 0.12], ["Al", 14.12, -12.19, 2.09], ["Al", 16.12, -10.15, 2.14], ["Al", 18.12, -8.14, 2.11], ["Al", 4.01, -8.07, -7.97], ["Al", 6.0, -6.06, -7.98], ["Al", 8.0, -4.05, -7.96], ["Al", 8.02, -6.06, -5.95], ["Al", 10.02, -4.07, -5.95], ["Al", 12.02, -2.05, -5.92], ["Al", 14.03, -0.04, -5.94], ["Al", 6.03, -10.13, -3.92], ["Al", 8.04, -8.11, -3.95], ["Al", 10.04, -6.09, -3.94], ["Al", 12.05, -4.06, -3.91], ["Al", 14.04, -2.06, -3.92], ["Al", 16.05, -0.05, -3.91], ["Al", 6.05, -12.13, -1.92], ["Al", 10.07, -8.12, -1.93], ["Al", 12.06, -6.09, -1.92], ["Al", 14.07, -4.08, -1.91], ["Al", 16.06, -2.07, -1.91], ["Al", 8.06, -12.15, 0.08], ["Al", 10.08, -10.13, 0.09], ["Al", 12.08, -8.12, 0.09], ["Al", 14.08, -6.11, 0.1], ["Al", 16.08, -4.09, 0.11], ["Al", 8.09, -14.19, 2.08], ["Al", 10.1, -12.16, 2.08], ["Al", 12.11, -10.16, 2.08], ["Al", 14.11, -8.12, 2.1], ["Al", 16.11, -6.11, 2.13], ["Al", 18.11, -4.11, 2.11], ["Al", 16.11, -8.13, 4.13], ["Al", 18.13, -6.12, 4.12], ["Al", 4.02, -6.07, -5.97], ["Al", 6.01, -4.04, -5.97], ["Al", 8.01, -2.05, -5.96], ["Al", 4.03, -8.1, -3.98], ["Al", 8.01, -4.06, -3.94], ["Al", 10.03, -2.07, -3.94], ["Al", 12.05, -0.03, -3.93], ["Al", 14.04, 1.97, -3.91], ["Al", 6.03, -8.11, -1.93], ["Al", 8.03, -6.11, -1.94], ["Al", 12.03, -2.05, -1.92], ["Al", 14.06, -0.04, -1.91], ["Al", 6.05, -10.13, 0.06], ["Al", 8.06, -8.1, 0.06], ["Al", 10.06, -6.1, 0.07], ["Al", 12.06, -4.07, 0.08], ["Al", 14.06, -2.07, 0.08], ["Al", 16.08, -0.05, 0.09], ["Al", 6.09, -12.14, 2.06], ["Al", 8.08, -10.13, 2.08], ["Al", 10.09, -8.12, 2.08], ["Al", 12.08, -6.1, 2.09], ["Al", 14.08, -4.09, 2.08], ["Al", 16.09, -2.08, 2.1], ["Al", 8.1, -12.16, 4.07], ["Al", 10.09, -10.15, 4.08], ["Al", 12.11, -8.13, 4.1], ["Al", 14.11, -6.09, 4.1], ["Al", 16.11, -4.09, 4.09], ["Al", 14.13, -8.13, 6.1], ["Al", 16.14, -6.14, 6.09], ["Al", 4.02, -4.05, -3.97], ["Al", 6.01, -2.05, -3.97], ["Al", 8.02, -0.04, -3.96], ["Al", 4.03, -6.07, -1.97], ["Al", 12.03, 2.01, -1.95], ["Al", 14.04, 4.02, -1.93], ["Al", 6.06, -6.08, 0.06], ["Al", 8.08, -4.05, 0.03], ["Al", 12.05, -0.05, 0.07], ["Al", 14.05, 1.98, 0.07], ["Al", 6.07, -8.11, 2.06], ["Al", 8.07, -6.09, 2.05], ["Al", 10.08, -4.08, 2.1], ["Al", 12.09, -2.06, 2.09], ["Al", 14.08, -0.04, 2.08], ["Al", 6.08, -10.12, 4.05], ["Al", 8.08, -8.13, 4.07], ["Al", 10.1, -6.11, 4.09], ["Al", 12.09, -4.09, 4.09], ["Al", 14.1, -2.06, 4.1], ["Al", 16.11, -0.07, 4.1], ["Al", 6.1, -12.16, 6.07], ["Al", 8.1, -10.17, 6.07], ["Al", 16.13, -2.07, 6.09], ["Al", 12.14, -8.13, 8.07], ["Al", 14.14, -6.09, 8.08], ["Al", 16.14, -4.1, 8.11], ["Al", 2.0, -4.05, -1.97], ["Al", 3.99, -2.04, -1.99], ["Al", 5.99, 0.01, -1.96], ["Al", 4.02, -4.05, 0.03], ["Al", 6.04, -2.05, 0.03], ["Al", 8.05, -0.06, 0.02], ["Al", 10.04, 2.0, 0.06], ["Al", 4.06, -6.07, 2.04], ["Al", 6.06, -4.05, 2.04], ["Al", 8.06, -2.05, 2.06], ["Al", 10.05, -0.03, 2.07], ["Al", 12.04, 1.98, 2.07], ["Al", 4.07, -8.1, 4.05], ["Al", 6.08, -6.09, 4.04], ["Al", 8.08, -4.08, 4.06], ["Al", 10.09, -2.06, 4.09], ["Al", 12.08, -0.05, 4.08], ["Al", 6.08, -8.12, 6.05], ["Al", 8.08, -6.1, 6.06], ["Al", 10.09, -4.08, 6.07], ["Al", 12.1, -2.05, 6.07], ["Al", 6.1, -10.13, 8.08], ["Al", 8.1, -8.12, 8.07], ["Al", 10.1, -6.11, 8.06], ["Al", 2.03, -2.04, 0.0], ["Al", 4.02, -0.03, 0.02], ["Al", 6.04, 2.0, 0.03], ["Al", 2.02, -4.06, 2.01], ["Al", 4.04, -2.06, 2.02], ["Al", 6.06, -0.04, 2.03], ["Al", 4.06, -4.06, 4.04], ["Al", 4.09, -6.08, 6.04], ["Al", 4.1, -8.11, 8.04], ["Al", 4.01, -8.06, -11.95], ["Ag", 16.1, -14.22, -1.91], ["Ag", 20.12, -10.16, -1.86], ["Ag", 16.12, -12.11, 0.11], ["Ag", 8.03, -6.1, -9.94], ["Ag", 6.01, -10.12, -8.03], ["Ag", 12.02, -4.08, -7.91], ["Ag", 6.04, -12.14, -5.93], ["Ag", 16.08, -6.1, -1.88], ["Ag", 10.07, -14.15, 0.08], ["Ag", 6.03, -8.11, -5.96], ["Ag", 8.05, -10.13, -1.93], ["Ag", 14.12, -10.16, 4.09], ["Ag", 6.02, -6.08, -3.94], ["Ag", 10.06, -4.12, -1.96], ["Ag", 18.14, -4.11, 6.11], ["Ag", 6.1, -14.17, 4.07], ["Ag", 6.0, -4.06, -1.91], ["Ag", 7.99, -2.0, -1.99], ["Ag", 10.07, 0.02, -1.96], ["Ag", 4.05, -8.1, 0.03], ["Ag", 10.06, -2.06, 0.13], ["Ag", 10.1, -8.17, 6.08], ["Ag", 12.12, -6.11, 6.07], ["Ag", 14.15, -4.06, 6.1], ["Ag", 12.04, 4.01, 0.06]]}, "run_times": ["relaxations with the learned potential PET-MAD, and not DFT, 4 runs (208 atoms): 31 to 49 s each on 4 vCPUs (AMD EPYC).", "PBEsol relaxation, in VASP, 4 runs (208 atoms): 243 to 959 s each on 32 vCPUs (AMD EPYC).", "r²SCAN single point with optical matrix elements, in VASP, 6 runs (208 atoms): 614 to 1,850 s each on 32 vCPUs (AMD EPYC, Intel Xeon).", "PBEsol single point with optical matrix elements, in VASP, 6 runs (208 atoms): 307 to 965 s each on 32 vCPUs (AMD EPYC, Intel Xeon).", "LDA single point with optical matrix elements, in VASP, 6 runs (208 atoms): 200 to 1,413 s each on 32 vCPUs (AMD EPYC, Intel Xeon)."]}